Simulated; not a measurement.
{"guest": "P", "face": "ScSi(010)", "about": "P in place of Sc, from the face inwards. That bears on whether it gathers at the face of a growing film of ScSi, or is buried in it. The face was cut from the crystal with a = 3.98, b = 9.87, c = 3.66 Å, with Sc outermost.", "method": "Plane-wave PAW DFT in VASP 6.6.1, with its usual datasets at 450 eV. rev-vdW-DF2 made the structures, from the proposals of the learned potential PET-MAD. RPBE, BEEF-vdW and r²SCAN+rVV10 are single points on those, with all lengths scaled to each one's own lattice. The face is an ideal one, in a small cell with no other defect, and energies are electronic unless they say otherwise. The slab is Sc24Si24, 12.5 Å thick with its lowest 16 atoms held, in a cell of 0.58 nm² by 26.1 Å. Its k-mesh is 3×3 for structures and 4×4 shifted for energies, which are extrapolated from a Gaussian smearing of 0.2 eV, and have a dipole correction. The slab's runs have no spin, and each state was tested for a magnet from one start in rev-vdW-DF2. Against rev-vdW-DF2's, lengths are +1.2% in RPBE, +0.1% in BEEF-vdW, +0.2% in r²SCAN+rVV10. The guest is counted from PH3 less 3/2 H2, in the gas, and the atom that it replaces from solid Sc, which needn't be in equilibrium with this compound.", "search": "One Sc atom was replaced in each of 3 of its planes. At each site, PET-MAD relaxed 32 starts up to 1.5 Å off the site, and DFT the lowest one or two that stayed within 2.4 Å of it and left the other atoms on theirs. Any structure in which whole planes of the film had slid was set aside, even if lower, since these values are for the unfaulted film. The guest may be lower between the atoms, on top of the face, or where a neighbour has filled the site, none of which is sought here, and nor is any barrier.", "known_errors": ["Our check against measurements, mostly quoted ones, had only lone atoms in pure metals, with no halogen and only two on a lattice site. It added the interstitials' zero-point energies. For the deepest H's energy against the enthalpy of solution in the bulk, in 14 cases (H), rev-vdW-DF2 was off by a mean 0.11 eV (24% of their mean size), and by 21% in the changes between them, which met our mark. The first figure is 42% in RPBE, 52% in BEEF-vdW and 23% in r²SCAN+rVV10. For the face's state against the deepest, beside the enthalpy of segregation, in 15 cases (C, S, Si and H), rev-vdW-DF2 was off by a mean 0.29 eV (23% of their mean size), and by 56% in the changes between them, which missed our mark. The first figure is 25% in RPBE, 25% in BEEF-vdW and 30% in r²SCAN+rVV10. Those on a lattice site were off by 0.70 eV (50%) and 0.75 eV (79%), against measurements that we had marked beforehand as weak.", "In random samples, the differences between a case's states and tops moved by a mean 0.01 eV (1% of their mean size) and at most 0.10 eV, in 174 cases, with two more k-points each way in rev-vdW-DF2. Lone atoms' formation energies then moved by a mean 0.01 eV (1% of their mean size) and at most 0.14 eV, in 171 cases. The Bader charges' grid wasn't tested.", "Our DFT code, a second code with its own datasets, differed on the energies between states and tops by a mean 0.02 eV (1% of their mean size) and at most 0.14 eV, in 122 cases, and in r²SCAN+rVV10 by a mean 0.02 eV (1% of their mean size) and at most 0.15 eV, in 122 cases. It didn't repeat the formation energies.", "On lattice sites, a larger slab moved those differences in rev-vdW-DF2 by a mean 0.11 eV (13% of their mean size) and at most 0.53 eV, in 18 cases, and the formation energies by a mean 0.09 eV (5% of their mean size) and at most 0.59 eV, in 20 cases.", "Between the atoms, a larger slab moved those differences in rev-vdW-DF2 by a mean 0.08 eV (4% of their mean size) and at most 0.37 eV, in 9 cases, and the formation energies by a mean 0.05 eV (4% of their mean size) and at most 0.20 eV, in 9 cases.", "With three times the starts, on the same potential, 1 of 119 states and 1 of 15 tops were new or over 0.05 eV lower."], "sites": [{"site_under_the_outermost_atoms_Å": 0.0, "the_guest_lies": "beside or over the vacancy, rather than in it", "formation_energy_eV": {"rev-vdW-DF2": 1.46, "RPBE": 1.72, "BEEF-vdW": 1.55, "r²SCAN+rVV10": 1.71, "range": "0.26 eV, 16% of their mean size", "signs": "agree"}, "energy_over_that_at_4.8_Å_eV": {"rev-vdW-DF2": -1.15, "RPBE": -1.26, "BEEF-vdW": -1.25, "r²SCAN+rVV10": -1.27, "range": "0.12 eV, 10% of their mean size", "signs": "agree"}, "in_rev-vdW-DF2": {"move_off_the_site_Å": 1.61, "height_over_the_clean_face's_outermost_atoms_Å": 0.72, "nearest_neighbours_Å": {"Si": [2.32, 2.32], "Sc": [2.53]}, "bader_charge_e": -1.06, "largest_move_of_a_film_atom_Å": 0.22, "it_and_its_neighbours_Å": "P 0.00 0.00 0.72; Si 1.99 0.37 -0.42; Si -1.99 0.37 -0.42; Sc 0.00 2.43 0.03"}}, {"site_under_the_outermost_atoms_Å": 2.6, "the_guest_lies": "beside or over the vacancy, rather than in it", "formation_energy_eV": {"rev-vdW-DF2": 2.46, "RPBE": 2.83, "BEEF-vdW": 2.63, "r²SCAN+rVV10": 2.82, "range": "0.37 eV, 14% of their mean size", "signs": "agree"}, "energy_over_that_at_4.8_Å_eV": {"rev-vdW-DF2": -0.16, "RPBE": -0.14, "BEEF-vdW": -0.16, "r²SCAN+rVV10": -0.16, "range": "0.02 eV, 13% of their mean size", "signs": "agree"}, "in_rev-vdW-DF2": {"move_off_the_site_Å": 0.88, "height_over_the_clean_face's_outermost_atoms_Å": -3.51, "nearest_neighbours_Å": {"Si": [2.18]}, "bader_charge_e": -1.21, "largest_move_of_a_film_atom_Å": 0.3, "it_and_its_neighbours_Å": "P 0.00 0.00 -3.51; Si 0.00 0.00 -5.69"}}, {"site_under_the_outermost_atoms_Å": 4.8, "the_guest_lies": "beside or over the vacancy, rather than in it", "formation_energy_eV": {"rev-vdW-DF2": 2.62, "RPBE": 2.98, "BEEF-vdW": 2.79, "r²SCAN+rVV10": 2.98, "range": "0.36 eV, 13% of their mean size", "signs": "agree"}, "in_rev-vdW-DF2": {"move_off_the_site_Å": 1.0, "height_over_the_clean_face's_outermost_atoms_Å": -3.82, "nearest_neighbours_Å": {"Si": [2.19]}, "bader_charge_e": -1.25, "largest_move_of_a_film_atom_Å": 0.45, "it_and_its_neighbours_Å": "P 0.00 0.00 -3.82; Si 0.00 0.00 -1.63"}}], "doubts": ["Some of these results are doubtful; see the notes after them."], "notes_on_the_results": {"doubts": ["The state at 0.0 Å may be a magnet, as its test with spin gave no usable energy.", "The state at 0.0 Å isn't the lowest that was found. A structure with the guest over 2.4 Å from the site lies 1.01 eV lower, in rev-vdW-DF2 on the structures' mesh, and such structures weren't sought for themselves."]}, "run_times": ["rev-vdW-DF2 single points on a crystal at several volumes in VASP, 2 runs (2 to 4 atoms): 442 to 665 s each on 16 vCPUs (AMD EPYC).", "RPBE single points on a crystal at several volumes in VASP, 2 runs (2 to 4 atoms): 56 to 237 s each on 16 vCPUs (AMD EPYC).", "BEEF-vdW single points on a crystal at several volumes in VASP, 2 runs (2 to 4 atoms): 589 to 801 s each on 16 vCPUs (AMD EPYC, Intel Xeon).", "r²SCAN+rVV10 single points on a crystal at several volumes in VASP, 2 runs (2 to 4 atoms): 231 to 716 s each on 16 vCPUs (AMD EPYC, Intel Xeon).", "a search with the learned potential PET-MAD, 4 runs (48 atoms): 39 to 71 s each on 16 vCPUs (AMD EPYC).", "rev-vdW-DF2 relaxation of a slab in VASP, with the learned potential PET-MAD choosing the steps, 8 runs (48 atoms): 364 to 705 s each on 16 vCPUs (AMD EPYC, Intel Xeon).", "rev-vdW-DF2 single point on a slab in VASP, with Bader's charges by critic2, 6 runs (48 atoms): 404 to 596 s each on 16 vCPUs (AMD EPYC, Intel Xeon).", "RPBE, BEEF-vdW and r²SCAN+rVV10 single points on a slab in VASP, 4 runs (48 atoms): 854 to 1,652 s each on 16 vCPUs (AMD EPYC).", "rev-vdW-DF2 test for spin in VASP, 4 runs (48 atoms): 1,043 to 7,908 s each on 16 vCPUs (AMD EPYC, Intel Xeon).", "rev-vdW-DF2 relaxation of a molecule, and its single points in four functionals, in VASP, 2 runs (2 to 4 atoms): 132 to 197 s each on 16 vCPUs (AMD EPYC)."]}